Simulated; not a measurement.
{"formula": "In2S3", "space_group": "P6_1", "property": "infrared spectrum", "method": {"name": "r²SCAN+rVV10, from the harmonic vibrations at Γ and the Born charges, with the response to a field in r²SCAN", "program": "dft", "known_error": "In our tests of r²SCAN on 200 measured infrared and Raman lines of 41 crystals, half of the frequencies were within 1.6% and nine in ten within 7%, soft ones worst, but no intensity was compared with a measurement."}, "notes": ["By symmetry, the optical modes are 15E2, seen in Raman spectra alone; 14A + 14E1, seen in both Raman and infrared spectra; and 15B, seen in neither.", "Only a few kinds of bond are examined in naming a mode's motion, so it may also stretch others.", "The lines are at their harmonic, transverse frequencies. Stability away from Γ wasn't calculated. Intensities are areas, averaged over directions and for a mole of the formula as it's written. A relative one has the largest as 100, and is null where symmetry forbids the line. Brackets give the direction of the field that is absorbed. Only the main shares of the kinetic energy are given.", "The remaining notes are on the crystal's structure and ground state.", "The gap in r²SCAN+rVV10 is typically 20 to 30% too narrow, by our tests."], "values": {"infrared_active_lines": 28, "strongest_line_cm-1": 276, "its_intensity_km_per_mol": 394, "total_intensity_km_per_mol": 1608, "highest_polar_longitudinal_frequency_cm-1": 361, "lines": [{"frequency_cm-1": 31, "symmetry": "A (∥ c)", "relative_intensity": 0, "raman_active": true, "kinetic_energy": "In 69%, S 31%"}, {"frequency_cm-1": 33, "symmetry": "E2", "relative_intensity": null, "raman_active": true, "kinetic_energy": "In 75%, S 25%"}, {"frequency_cm-1": 37, "symmetry": "A (∥ c)", "relative_intensity": 0, "raman_active": true, "kinetic_energy": "In 70%, S 30%"}, {"frequency_cm-1": 41, "symmetry": "B", "relative_intensity": null, "raman_active": false, "kinetic_energy": "In 81%, S 19%"}, {"frequency_cm-1": 47, "symmetry": "E1 (⊥ c)", "relative_intensity": 0, "raman_active": true, "kinetic_energy": "In 73%, S 27%"}, {"frequency_cm-1": 56, "symmetry": "E2", "relative_intensity": null, "raman_active": true, "kinetic_energy": "In 83%, S 17%"}, {"frequency_cm-1": 58, "symmetry": "E1 (⊥ c)", "relative_intensity": 0, "raman_active": true, "kinetic_energy": "In 77%, S 23%"}, {"frequency_cm-1": 66, "symmetry": "A (∥ c)", "relative_intensity": 0, "raman_active": true, "kinetic_energy": "In 87%"}, {"frequency_cm-1": 67, "symmetry": "B", "relative_intensity": null, "raman_active": false, "kinetic_energy": "In 83%, S 17%"}, {"frequency_cm-1": 79, "symmetry": "B", "relative_intensity": null, "raman_active": false, "kinetic_energy": "In 87%"}, {"frequency_cm-1": 80, "symmetry": "E2", "relative_intensity": null, "raman_active": true, "kinetic_energy": "In 82%, S 18%"}, {"frequency_cm-1": 82, "symmetry": "E1 (⊥ c)", "relative_intensity": 0, "raman_active": true, "kinetic_energy": "In 86%"}, {"frequency_cm-1": 84, "symmetry": "A (∥ c)", "relative_intensity": 2, "raman_active": true, "kinetic_energy": "In 74%, S 26%"}, {"frequency_cm-1": 89, "symmetry": "B", "relative_intensity": null, "raman_active": false, "kinetic_energy": "In 82%, S 18%"}, {"frequency_cm-1": 93, "symmetry": "E2", "relative_intensity": null, "raman_active": true, "kinetic_energy": "In 81%, S 19%"}, {"frequency_cm-1": 100, "symmetry": "E1 (⊥ c)", "relative_intensity": 0, "raman_active": true, "kinetic_energy": "In 76%, S 24%"}, {"frequency_cm-1": 103, "symmetry": "B", "relative_intensity": null, "raman_active": false, "kinetic_energy": "In 65%, S 35%"}, {"frequency_cm-1": 104, "symmetry": "E2", "relative_intensity": null, "raman_active": true, "kinetic_energy": "In 77%, S 23%"}, {"frequency_cm-1": 120, "symmetry": "E1 (⊥ c)", "relative_intensity": 4, "raman_active": true, "kinetic_energy": "In 81%, S 19%"}, {"frequency_cm-1": 124, "symmetry": "E2", "relative_intensity": null, "raman_active": true, "kinetic_energy": "In 76%, S 24%"}, {"frequency_cm-1": 127, "symmetry": "A (∥ c)", "relative_intensity": 6, "raman_active": true, "kinetic_energy": "In 72%, S 28%"}, {"frequency_cm-1": 130, "symmetry": "B", "relative_intensity": null, "raman_active": false, "kinetic_energy": "In 78%, S 22%"}, {"frequency_cm-1": 145, "symmetry": "A (∥ c)", "relative_intensity": 43, "raman_active": true, "kinetic_energy": "S 73%, In 27%", "motion": "stretches In–S"}, {"frequency_cm-1": 164, "symmetry": "A (∥ c)", "relative_intensity": 50, "raman_active": true, "kinetic_energy": "S 83%, In 17%", "motion": "stretches In–S"}, {"frequency_cm-1": 176, "symmetry": "E1 (⊥ c)", "relative_intensity": 0, "raman_active": true, "kinetic_energy": "S 92%", "motion": "stretches In–S"}, {"frequency_cm-1": 185, "symmetry": "B", "relative_intensity": null, "raman_active": false, "kinetic_energy": "S 98%"}, {"frequency_cm-1": 191, "symmetry": "E2", "relative_intensity": null, "raman_active": true, "kinetic_energy": "S 86%"}, {"frequency_cm-1": 203, "symmetry": "E1 (⊥ c)", "relative_intensity": 0, "raman_active": true, "kinetic_energy": "S 82%, In 18%", "motion": "stretches In–S"}, {"frequency_cm-1": 215, "symmetry": "E2", "relative_intensity": null, "raman_active": true, "kinetic_energy": "S 92%", "motion": "stretches In–S"}, {"frequency_cm-1": 226, "symmetry": "B", "relative_intensity": null, "raman_active": false, "kinetic_energy": "S 85%", "motion": "stretches In–S"}, {"frequency_cm-1": 233, "symmetry": "A (∥ c)", "relative_intensity": 18, "raman_active": true, "kinetic_energy": "S 93%"}, {"frequency_cm-1": 240, "symmetry": "E1 (⊥ c)", "relative_intensity": 7, "raman_active": true, "kinetic_energy": "S 92%"}, {"frequency_cm-1": 242, "symmetry": "E2", "relative_intensity": null, "raman_active": true, "kinetic_energy": "S 90%"}, {"frequency_cm-1": 246, "symmetry": "B", "relative_intensity": null, "raman_active": false, "kinetic_energy": "S 87%"}, {"frequency_cm-1": 263, "symmetry": "A (∥ c)", "relative_intensity": 12, "raman_active": true, "kinetic_energy": "S 69%, In 31%", "motion": "stretches In–S"}, {"frequency_cm-1": 267, "symmetry": "B", "relative_intensity": null, "raman_active": false, "kinetic_energy": "S 77%, In 23%", "motion": "stretches In–S"}, {"frequency_cm-1": 268, "symmetry": "E2", "relative_intensity": null, "raman_active": true, "kinetic_energy": "S 78%, In 22%", "motion": "stretches In–S"}, {"frequency_cm-1": 269, "symmetry": "E1 (⊥ c)", "relative_intensity": 39, "raman_active": true, "kinetic_energy": "S 75%, In 25%", "motion": "stretches In–S"}, {"frequency_cm-1": 275, "symmetry": "A (∥ c)", "relative_intensity": 8, "raman_active": true, "kinetic_energy": "S 79%, In 21%", "motion": "stretches In–S"}, {"frequency_cm-1": 275, "symmetry": "E2", "relative_intensity": null, "raman_active": true, "kinetic_energy": "S 80%, In 20%", "motion": "stretches In–S"}, {"frequency_cm-1": 276, "symmetry": "E1 (⊥ c)", "relative_intensity": 100, "raman_active": true, "kinetic_energy": "S 77%, In 23%", "motion": "stretches In–S"}, {"frequency_cm-1": 284, "symmetry": "A (∥ c)", "relative_intensity": 0, "raman_active": true, "kinetic_energy": "S 76%, In 24%", "motion": "stretches In–S"}, {"frequency_cm-1": 285, "symmetry": "B", "relative_intensity": null, "raman_active": false, "kinetic_energy": "S 84%, In 16%", "motion": "stretches In–S"}, {"frequency_cm-1": 288, "symmetry": "B", "relative_intensity": null, "raman_active": false, "kinetic_energy": "S 76%, In 24%", "motion": "stretches In–S"}, {"frequency_cm-1": 294, "symmetry": "E1 (⊥ c)", "relative_intensity": 2, "raman_active": true, "kinetic_energy": "S 80%, In 20%", "motion": "stretches In–S"}, {"frequency_cm-1": 295, "symmetry": "E2", "relative_intensity": null, "raman_active": true, "kinetic_energy": "S 80%, In 20%", "motion": "stretches In–S"}, {"frequency_cm-1": 302, "symmetry": "A (∥ c)", "relative_intensity": 7, "raman_active": true, "kinetic_energy": "S 87%", "motion": "stretches In–S"}, {"frequency_cm-1": 310, "symmetry": "B", "relative_intensity": null, "raman_active": false, "kinetic_energy": "S 87%", "motion": "stretches In–S"}, {"frequency_cm-1": 312, "symmetry": "E1 (⊥ c)", "relative_intensity": 70, "raman_active": true, "kinetic_energy": "S 85%", "motion": "stretches In–S"}, {"frequency_cm-1": 312, "symmetry": "E2", "relative_intensity": null, "raman_active": true, "kinetic_energy": "S 87%", "motion": "stretches In–S"}, {"frequency_cm-1": 331, "symmetry": "B", "relative_intensity": null, "raman_active": false, "kinetic_energy": "S 90%", "motion": "stretches In–S"}, {"frequency_cm-1": 332, "symmetry": "A (∥ c)", "relative_intensity": 8, "raman_active": true, "kinetic_energy": "S 94%", "motion": "stretches In–S"}, {"frequency_cm-1": 333, "symmetry": "E2", "relative_intensity": null, "raman_active": true, "kinetic_energy": "S 90%", "motion": "stretches In–S"}, {"frequency_cm-1": 337, "symmetry": "E1 (⊥ c)", "relative_intensity": 9, "raman_active": true, "kinetic_energy": "S 93%", "motion": "stretches In–S"}, {"frequency_cm-1": 345, "symmetry": "A (∥ c)", "relative_intensity": 2, "raman_active": true, "kinetic_energy": "S 88%", "motion": "stretches In–S"}, {"frequency_cm-1": 347, "symmetry": "E1 (⊥ c)", "relative_intensity": 18, "raman_active": true, "kinetic_energy": "S 86%", "motion": "stretches In–S"}, {"frequency_cm-1": 347, "symmetry": "E2", "relative_intensity": null, "raman_active": true, "kinetic_energy": "S 91%", "motion": "stretches In–S"}, {"frequency_cm-1": 350, "symmetry": "B", "relative_intensity": null, "raman_active": false, "kinetic_energy": "S 92%", "motion": "stretches In–S"}]}, "structure": {"cell": {"a": 6.93, "c": 18.528}, "sites": [["In", "6a", -0.0058, 0.2975, 0], ["In", "6a", 0.0231, 0.3545, 0.3597], ["S", "6a", 0.0305, 0.3504, 0.4952], ["S", "6a", 0.0408, 0.3607, 0.1455], ["S", "6a", 0.0716, 0.7306, 0.3558]], "relaxed_in": "r²SCAN+rVV10", "starting_structure": "a guess, made by putting other elements into another crystal's structure, and relaxing or resizing it with learned potentials"}, "ground_state": {"method": "r²SCAN+rVV10", "program": "dft", "energy_above_hull_meV_per_atom": 42, "magnetic_order": "none"}, "notes_on_the_results": {"notes": ["The Born charges, as means over directions and each element's atoms, are 2.91 for In and −1.94 for S. A line's dipole needn't follow from the mean Born charges, since their principal values run from 2.21 to 3.85 for In and from −2.68 to −0.99 for S.", "The remaining notes are on the crystal's structure and ground state.", "The crystal lies 42 meV per atom above another structure of this formula, a measured one (COD 4000813) in space group I4_1/amd."]}, "run_times": {"this_property": ["r²SCAN+rVV10 finite-difference Γ-point phonons with their ground state (30 atoms, 32 k-points): 8.5 min on 16 vCPUs (Intel Xeon).", "r²SCAN DFPT permittivity and Born charges with their ground state (30 atoms, 32 k-points, further k-points of its own for the field's response): 42 s on 16 vCPUs (AMD EPYC).", "Together these used 2.4 vCPU-hours."]}}